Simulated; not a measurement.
{"formula": "Ca2BiSbO6", "space_group": "R3", "property": "Seebeck coefficient against doping and temperature", "of": {"carriers": "electrons"}, "method": {"name": "Boltzmann equation at a constant relaxation time, on HSE06's bands with spin–orbit coupling, as our own script fitted them to its levels and r²SCAN's", "program": "The DFT code and BoltzTraP2 26.3.1", "known_error": "In our only tests with gaps over 1 eV in r²SCAN, on three oxides and TiCoSb, whose gaps reach 2.2 eV, it fell short of all 14 measured coefficients, typically by a third."}, "notes": ["BoltzTraP2 interpolated the bands from 300 k-points that symmetry leaves distinct, and misses further points near the edges by about 1 meV.", "Each mass is that of one parabolic band with as many electrons and the same conductivity or Seebeck coefficient.", "The values without an axis are for grains of all orientations side by side.", "While one sign of carrier conducts, the coefficient depends on how the relaxation time changes with energy, and not on its length. The second set of values has scattering in proportion to the density of states, which in doped crystals missed measurements by more, nearly always falling short, and sometimes had the wrong sign.", "The highest power factor is sought among the dopings of 10¹⁷ to 10²¹ per cm³ that give the coefficient the carriers' own sign, and leave the Fermi level within 0.5 eV of the gap.", "Doping only moves the Fermi level in the static crystal's bands, which is crude at 10²¹ per cm³. Phonon drag and polarons are left out, and whether the crystal can be so doped or so heated isn't calculated.", "The remaining notes are on the crystal's structure and ground state.", "With spin–orbit coupling a gap in r²SCAN is usually too narrow, so it needn't be nearer the real one than the gap without."], "values": {"net_doping_per_cm3": [1e+18, 1e+19, 1e+20, 1e+21], "seebeck_coefficient_microvolt_per_K": {"300 K": [-566, -369, -184, -63], "600 K": [-666, -468, -275, -111], "900 K": [-720, -522, -326, -143]}, "seebeck_coefficient_with_scattering_by_density_of_states_microvolt_per_K": {"300 K": [-505, -310, -133, -21], "600 K": [-598, -400, -208, -54], "900 K": [-653, -455, -260, -86]}, "seebeck_coefficient_by_axis_microvolt_per_K": {"a": {"300 K": [-566, -369, -186, -66], "600 K": [-670, -472, -279, -114], "900 K": [-724, -526, -329, -146]}, "c": {"300 K": [-566, -369, -183, -58], "600 K": [-662, -464, -270, -105], "900 K": [-715, -516, -320, -138]}}, "conductivity_over_relaxation_time_1e18_per_ohm_m_s": {"300 K": [0.03, 0.3, 3.0, 26], "600 K": [0.028, 0.28, 2.7, 24], "900 K": [0.024, 0.24, 2.4, 21]}, "conductivity_over_relaxation_time_by_axis_1e18_per_ohm_m_s": {"a": {"300 K": [0.027, 0.27, 2.6, 24], "600 K": [0.025, 0.25, 2.4, 22], "900 K": [0.022, 0.22, 2.2, 19]}, "c": {"300 K": [0.038, 0.38, 3.7, 31], "600 K": [0.034, 0.34, 3.3, 28], "900 K": [0.029, 0.29, 2.8, 24]}}, "fermi_level_above_the_conduction_band_bottom_eV": {"300 K": [-0.1, -0.04, 0.03, 0.18], "600 K": [-0.27, -0.15, -0.02, 0.16], "900 K": [-0.46, -0.28, -0.1, 0.13]}, "conductivity_mass_in_electron_masses": {"300 K": [0.93, 0.93, 0.95, 1.1], "600 K": [1.0, 1.0, 1.0, 1.2], "900 K": [1.2, 1.2, 1.2, 1.3]}, "seebeck_mass_in_electron_masses": {"300 K": [1.8, 1.8, 1.8, 2.1], "600 K": [1.9, 1.9, 1.9, 2.0], "900 K": [1.9, 1.9, 1.9, 1.9]}, "highest_power_factor_over_relaxation_time_1e10_W_per_m_K2_s": {"300 K": 11, "600 K": 31, "900 K": 44}, "doping_at_that_power_factor_per_cm3": {"300 K": 3e+20, "600 K": 6e+20, "900 K": 7e+20}, "seebeck_coefficient_at_that_power_factor_microvolt_per_K": {"300 K": -111, "600 K": -144, "900 K": -169}, "gap_of_these_bands_eV": 3.31}, "structure": {"cell": {"a": 5.733, "c": 14.983}, "sites": [["Ca", "3a", 0, 0, 0], ["Ca", "3a", 0, 0, 0.4904], ["Bi", "3a", 0, 0, 0.2196], ["Sb", "3a", 0, 0, 0.7064], ["O", "9b", 0.0155, 0.3912, 0.4386], ["O", "9b", 0.0721, 0.6899, 0.2853]], "relaxed_in": "r²SCAN", "starting_structure": "a calculated one from the Alexandria database"}, "ground_state": {"method": "r²SCAN", "program": "dft", "energy_above_hull_meV_per_atom": 43, "magnetic_order": "none"}, "notes_on_the_results": {"notes": ["The bands are r²SCAN's, corrected by a fit to HSE06's own levels at 53 k-points. Near the edges the fit misses a point that is left out of it by about 1 meV, on average.", "The bands have a gap of 3.31 eV, against a gap of 2.70 eV in r²SCAN with spin–orbit coupling.", "Within 0.3 eV of their bottom, the conduction bands have minima at a point near k = (0.54, −0.07, 0.5) (6 valleys, in one spin–orbit branch), at the zone-boundary point k = (0.5, 0, 0.5) (3 valleys, in one spin–orbit branch, 0.02 eV higher) and at the zone-boundary point k = (0, 0, 1.5) (one valley, 0.13 eV higher). Here k is in the reciprocal axes of the conventional cell. Valleys with a barrier of under 15 meV between them count as one. Where the coupling parts the spins, a valley that is named for a point may lie beside it.", "The remaining notes are on the crystal's structure and ground state.", "Without spin–orbit coupling, a wide gap in r²SCAN of an oxide of Bi is typically within about 10% of the measured edge of absorption."]}, "run_times": {"this_property": ["r²SCAN+SOC single point with band energies, 5 runs (10 atoms, 4×4×4 k-mesh): from 9 s (bands at 20 k-points) to 28 s (bands at 126 k-points) on 16 vCPUs, summing to 98 s.", "r²SCAN+SOC single point with band energies (10 atoms, 4×4×4 k-mesh, bands at 6 k-points): 17 s on 4 vCPUs (AMD EPYC).", "Gaussian-process model of a hybrid's correction to the bands, 3 runs: 1 to 2 s each on 4 vCPUs (AMD EPYC), summing to 4 s.", "HSE06+SOC single point with band energies, 2 runs (10 atoms, 3×3×3 k-mesh, light settings): 92 s (bands at 20 k-points) and 2.2 min (bands at 27 k-points) on 16 vCPUs (AMD EPYC).", "BoltzTraP2, band interpolation and Boltzmann transport (10 atoms, 4 bands, 300 irreducible k-points): 4 s on 4 vCPUs (AMD EPYC).", "BoltzTraP2, band interpolation and search for valleys (10 atoms, 4 bands, 300 irreducible k-points): 3 s on 4 vCPUs (AMD EPYC).", "Together these used 89 vCPU-minutes."]}}